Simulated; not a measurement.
{"formula": "ThGeO4", "space_group": "I4_1/a", "property": "Seebeck coefficient against doping and temperature", "of": {"carriers": "holes"}, "method": {"name": "Boltzmann equation at a constant relaxation time, on r²SCAN's bands with spin–orbit coupling", "program": "The DFT code and BoltzTraP2 26.3.1", "known_error": "In our only tests with gaps over 1 eV in r²SCAN, on three oxides and TiCoSb, whose gaps reach 2.2 eV, it fell short of all 14 measured coefficients, typically by a third."}, "notes": ["BoltzTraP2 interpolated the bands from 144 k-points that symmetry leaves distinct, and misses further points near the edges by about 1 meV.", "Each mass is that of one parabolic band with as many holes and the same conductivity or Seebeck coefficient.", "The values without an axis are for grains of all orientations side by side.", "While one sign of carrier conducts, the coefficient depends on how the relaxation time changes with energy, and not on its length. The second set of values has scattering in proportion to the density of states, which in doped crystals missed measurements by more, nearly always falling short, and sometimes had the wrong sign.", "Doping only moves the Fermi level in the static crystal's bands, which is crude at 10²¹ per cm³. Phonon drag and polarons are left out, and whether the crystal can be so doped or so heated isn't calculated.", "The remaining notes are on the crystal's structure and ground state.", "The gap in r²SCAN is typically 20 to 30% too narrow, by our tests."], "caution": "Some of these results are doubtful; see the notes after them.", "structure": {"origin_choice": 2, "cell": {"a": 5.152, "c": 11.546}, "sites": [["Th", "4a", 0, 0.25, 0.125], ["Ge", "4b", 0, 0.25, 0.625], ["O", "16f", 0.1486, 0.0044, 0.2962]], "relaxed_in": "r²SCAN", "starting_structure": "a calculated one from the Materials Project"}, "values": {"net_doping_per_cm3": [1e+18, 1e+19, 1e+20, 1e+21], "seebeck_coefficient_microvolt_per_K": {"300 K": [762, 564, 368, 182], "600 K": [840, 642, 443, 247], "900 K": [877, 679, 481, 283]}, "seebeck_coefficient_with_scattering_by_density_of_states_microvolt_per_K": {"300 K": [648, 450, 259, 102], "600 K": [779, 581, 384, 196], "900 K": [842, 644, 446, 252]}, "seebeck_coefficient_by_axis_microvolt_per_K": {"a": {"300 K": [756, 558, 362, 176], "600 K": [833, 635, 437, 241], "900 K": [872, 674, 475, 278]}, "c": {"300 K": [781, 583, 386, 202], "600 K": [857, 659, 461, 264], "900 K": [891, 692, 494, 296]}}, "conductivity_over_relaxation_time_1e18_per_ohm_m_s": {"300 K": [0.0094, 0.094, 0.93, 8.3], "600 K": [0.0059, 0.059, 0.58, 5.5], "900 K": [0.0044, 0.044, 0.44, 4.2]}, "conductivity_over_relaxation_time_by_axis_1e18_per_ohm_m_s": {"a": {"300 K": [0.011, 0.11, 1.1, 9.4], "600 K": [0.0064, 0.064, 0.63, 5.9], "900 K": [0.0046, 0.046, 0.46, 4.4]}, "c": {"300 K": [0.0066, 0.066, 0.66, 6.1], "600 K": [0.0048, 0.048, 0.48, 4.6], "900 K": [0.0038, 0.038, 0.38, 3.7]}}, "fermi_level_below_the_valence_band_top_eV": {"300 K": [-0.15, -0.09, -0.03, 0.03], "600 K": [-0.39, -0.27, -0.15, -0.03], "900 K": [-0.64, -0.46, -0.28, -0.1]}, "conductivity_mass_in_electron_masses": {"300 K": [3.0, 3.0, 3.0, 3.4], "600 K": [4.8, 4.8, 4.8, 5.2], "900 K": [6.4, 6.4, 6.5, 6.7]}, "seebeck_mass_in_electron_masses": {"300 K": [8.0, 8.0, 8.1, 8.2], "600 K": [7.3, 7.3, 7.3, 7.1], "900 K": [6.5, 6.5, 6.5, 6.4]}, "highest_power_factor_over_relaxation_time_1e10_W_per_m_K2_s": {"300 K": 28, "600 K": 33, "900 K": 34}, "doping_at_that_power_factor_per_cm3": {"300 K": 1e+21, "600 K": 1e+21, "900 K": 1e+21}, "seebeck_coefficient_at_that_power_factor_microvolt_per_K": {"300 K": 182, "600 K": 247, "900 K": 283}, "gap_of_these_bands_eV": 4.87}, "ground_state": {"method": "r²SCAN", "program": "dft", "energy_above_hull_meV_per_atom": 0, "magnetic_order": "none"}, "notes_on_the_results": {"notes": ["The bands have a gap of 4.87 eV, against a gap of 4.88 eV without spin–orbit coupling. r²SCAN puts empty f bands too low and filled ones too high, so these results would be unreliable if the narrow f bands of Th lay near a band edge, which this calculation doesn't tell.", "Within 0.3 eV of their top, the valence bands have maxima at Γ (one valley), at Γ (one valley, 0.02 eV lower), at a point near k = (0.21, 0.36, 1) (4 valleys, 0.02 eV lower), at Γ (one valley, 0.17 eV lower) and further off at other points. Here k is in the reciprocal axes of the conventional cell. Valleys with a barrier of under 15 meV between them count as one.", "The highest power factor is sought among the dopings of 10¹⁷ to 10²¹ per cm³ that give the coefficient the carriers' own sign, and leave the Fermi level within 0.5 eV of the gap. At 300, 600 and 900 K it is still rising at one of those limits."]}, "run_times": {"this_property": ["r²SCAN+SOC single point with band energies, 3 runs (12 atoms, 75 k-points): from 12 s (bands at 39 k-points) to 44 s (bands at 130 k-points) on 16 vCPUs (Intel Xeon), summing to 70 s.", "BoltzTraP2, band interpolation and Boltzmann transport (12 atoms, 14 bands, 144 irreducible k-points): 10 s on 4 vCPUs (AMD EPYC).", "BoltzTraP2, band interpolation and search for valleys (12 atoms, 14 bands, 144 irreducible k-points): 3 s on 4 vCPUs (AMD EPYC).", "Together these used 20 vCPU-minutes."]}}